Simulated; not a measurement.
{"formula": "Li2CdGeS4", "space_group": "Pmn2_1", "property": "relaxed structure and ground state", "method": {"name": "LDA", "program": "dft", "in_general": "The crystal is relaxed with density functional theory in a plane-wave PAW code, using LDA, the local density approximation, with spin. DFT starts from a learned potential's guess (PET-MAD or PET-OMat) where that lies near the starting structure, and from the starting structure too where the guess goes far. A few collinear magnetic orders are tried wherever a moment survives, and the relaxation keeps the starting symmetry unless such an order lowers it. All this is at 0 K, for perfectly ordered crystals, without zero-point energy, spin–orbit coupling, a Hubbard U or long-range dispersion forces.", "caveats": ["Its PAW files were made for PBE, and in tests two programs' LDA formation energies typically differed by 0.01 eV per atom, and by 0.02 in oxides."]}, "structure": {"cell": {"a": 7.625, "b": 6.697, "c": 6.281}, "sites": [["Li", "4b", 0.2461, 0.1708, 0], ["Cd", "2a", 0, 0.3494, 0.4984], ["Ge", "2a", 0, 0.674, 1.0006], ["S", "2a", 0, 0.3594, 0.8966], ["S", "2a", 0, 0.6937, 0.352], ["S", "4b", 0.2315, 0.8356, 0.8765]], "relaxed_in": "LDA", "starting_structure": "a measured one from the Crystallography Open Database", "before_relaxation": {"space_group": "Pmn2_1", "cell": {"a": 7.737, "b": 6.85, "c": 6.369}, "sites": [["Li", "4b", 0.2454, 0.1689, 0], ["Cd", "2a", 0, 0.3525, 0.4947], ["Ge", "2a", 0, 0.6739, 0.9981], ["S", "2a", 0, 0.3659, 0.8947], ["S", "2a", 0, 0.6928, 0.3441], ["S", "4b", 0.2293, 0.8313, 0.8768]]}}, "values": {"volume_Å3_per_atom": 20.04, "density_g_per_cm3": 3.39, "formation_energy_eV_per_atom": -0.887, "band_gap_eV": 2.28, "least_direct_gap_eV": 2.28, "magnetic_order": "none"}, "measured": ["Measured at an unlisted temperature: a = 7.737 Å, b = 6.850 Å and c = 6.369 Å (Lekse et al., Inorganic Chemistry, 2009; COD 4302973). The relaxed volume is 5.0% smaller. In the measured cell, the relaxed fractional coordinates put every atom within 0.05 Å of its measured place."], "notes_on_the_results": {"notes": ["Relaxed Li₂CdGeS₄: space group Pmn2_1, 16 atoms in the primitive cell, 20.04 Å³ per atom, 3.39 g/cm³", "Neighbours: Li has 4 S at 2.33 to 2.38 Å [LiS₄ tetrahedron, angles 106 to 112°]. Cd has 4 S (1 at 2.48, 1 at 2.50 and 2 at 2.51 Å) [CdS₄ tetrahedron]. Ge has 4 S at 2.21 Å [GeS₄ tetrahedron]. S1 has 1 Ge at 2.21 Å, 2 Li at 2.35 Å and 1 Cd at 2.50 Å. S2 has 1 Ge at 2.21 Å, 2 Li at 2.33 Å and 1 Cd at 2.48 Å. S3 has 1 Ge at 2.21 Å, 2 Li at 2.37 and 2.38 Å and 1 Cd at 2.51 Å. The shortest Li–Cd distance is 3.75 Å, Li–Li 3.75 Å, Cd–Ge 3.81 Å and Li–Ge 3.82 Å.", "Formation energy: −0.887 eV per atom, from bcc Li (space group Im-3m), hcp Cd (space group P6_3/mmc), Ge (space group Fd-3m) and orthorhombic S₈ (space group Fddd).", "Magnetism: no moments survive from a start with parallel spins.", "Band gap (LDA): 2.28 eV, direct, at Γ."]}, "run_times": {"this_calculation": ["LDA single point, 2 runs (16 atoms): 31 s (36 k-points, spin-polarised) and 32 s (120 k-points) on 4 vCPUs (Intel Xeon).", "LDA relaxation (16 atoms, 36 k-points, 5 steps): 29 s on 4 vCPUs (Intel Xeon).", "LDA single point with band energies, 2 runs (16 atoms, 36 k-points): 16 s (bands at 4 k-points) and 34 s (bands at 55 k-points) on 4 vCPUs (Intel Xeon).", "Together these used 9.5 vCPU-minutes."]}}